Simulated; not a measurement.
{"formula": "Sr2GaSbO6", "space_group": "I4/m", "property": "Seebeck coefficient against doping and temperature", "of": {"carriers": "electrons"}, "method": {"name": "Boltzmann equation at a constant relaxation time, on HSE06's bands with spin–orbit coupling, as our own script fitted them to its levels and r²SCAN's", "program": "The DFT code and BoltzTraP2 26.3.1"}, "notes": ["BoltzTraP2 interpolated the bands from 226 k-points that symmetry leaves distinct, and misses further points near the edges by about 1 meV.", "Each mass is that of one parabolic band with as many electrons and the same conductivity or Seebeck coefficient.", "The values without an axis are for grains of all orientations side by side.", "While one sign of carrier conducts, the coefficient depends on how the relaxation time changes with energy, and not on its length. The second set of values has scattering in proportion to the density of states, which in doped crystals missed measurements by more, nearly always falling short, and sometimes had the wrong sign.", "The highest power factor is sought among the dopings of 10¹⁷ to 10²¹ per cm³ that give the coefficient the carriers' own sign, and leave the Fermi level within 0.5 eV of the gap.", "Doping only moves the Fermi level in the static crystal's bands, which is crude at 10²¹ per cm³. Phonon drag and polarons are left out, and whether the crystal can be so doped or so heated isn't calculated.", "The remaining notes are on the crystal's structure and ground state.", "The gap in r²SCAN is typically 20 to 30% too narrow, by our tests."], "caution": "Some of these results are doubtful; see the notes after them.", "values": {"net_doping_per_cm3": [1e+18, 1e+19, 1e+20, 1e+21], "seebeck_coefficient_microvolt_per_K": {"300 K": [-334, -152, -41, null], "600 K": [-424, -232, -80, null], "900 K": [-477, -282, -113, null]}, "seebeck_coefficient_with_scattering_by_density_of_states_microvolt_per_K": {"300 K": [-286, -115, -25, null], "600 K": [-376, -187, -51, null], "900 K": [-428, -235, -77, null]}, "seebeck_coefficient_by_axis_microvolt_per_K": {"a": {"300 K": [-334, -152, -41, null], "600 K": [-424, -232, -80, null], "900 K": [-477, -282, -113, null]}, "c": {"300 K": [-334, -152, -41, null], "600 K": [-424, -232, -80, null], "900 K": [-477, -282, -113, null]}}, "conductivity_over_relaxation_time_1e18_per_ohm_m_s": {"300 K": [0.096, 0.95, 8.9, null], "600 K": [0.094, 0.93, 8.8, null], "900 K": [0.092, 0.91, 8.7, null]}, "conductivity_over_relaxation_time_by_axis_1e18_per_ohm_m_s": {"a": {"300 K": [0.093, 0.92, 8.6, null], "600 K": [0.09, 0.9, 8.5, null], "900 K": [0.088, 0.88, 8.4, null]}, "c": {"300 K": [0.1, 1.0, 9.6, null], "600 K": [0.1, 1.0, 9.5, null], "900 K": [0.098, 0.98, 9.4, null]}}, "fermi_level_above_the_conduction_band_bottom_eV": {"300 K": [-0.03, 0.05, 0.26, null], "600 K": [-0.12, 0.01, 0.25, null], "900 K": [-0.23, -0.04, 0.23, null]}, "conductivity_mass_in_electron_masses": {"300 K": [0.29, 0.3, 0.32, null], "600 K": [0.3, 0.3, 0.32, null], "900 K": [0.31, 0.31, 0.32, null]}, "seebeck_mass_in_electron_masses": {"300 K": [0.29, 0.29, 0.3, null], "600 K": [0.29, 0.29, 0.3, null], "900 K": [0.29, 0.29, 0.3, null]}, "highest_power_factor_over_relaxation_time_1e10_W_per_m_K2_s": {"300 K": 2.2, "600 K": 6.2, "900 K": 11}, "doping_at_that_power_factor_per_cm3": {"300 K": 1e+19, "600 K": 4e+19, "900 K": 7e+19}, "seebeck_coefficient_at_that_power_factor_microvolt_per_K": {"300 K": -129, "600 K": -131, "900 K": -132}, "gap_of_these_bands_eV": 3.23}, "structure": {"cell": {"a": 5.535, "c": 7.961}, "sites": [["Sr", "4d", 0, 0.5, 0.25], ["Ga", "2a", 0, 0, 0], ["Sb", "2b", 0, 0, 0.5], ["O", "4e", 0, 0, 0.2513], ["O", "8h", 0.2151, 0.2847, 0]], "relaxed_in": "r²SCAN", "starting_structure": "a calculated one from the Materials Project"}, "ground_state": {"method": "r²SCAN", "program": "dft", "energy_above_hull_meV_per_atom": 0, "magnetic_order": "none"}, "notes_on_the_results": {"notes": ["The bands are r²SCAN's, corrected by a fit to HSE06's own levels at 54 k-points. Near the edges the fit misses a point that is left out of it by about 4 meV, on average.", "The bands have a gap of 3.23 eV, against a gap of 2.25 eV in r²SCAN with spin–orbit coupling.", "Within 0.3 eV of their bottom, the conduction bands have minima at Γ (one valley).", "A null Seebeck coefficient at one doping is where the Fermi level would lie over 0.5 eV beyond the gap, which wasn't calculated."], "on_the_method": {"known_error": "In our only tests with gaps over 1 eV in r²SCAN, on three oxides and TiCoSb, whose gaps reach 2.2 eV, it fell short of all 14 measured coefficients, typically by a third."}}, "run_times": {"this_property": ["r²SCAN+SOC single point with band energies, 4 runs (10 atoms, 4×4×4 k-mesh): from 9 s (bands at 21 k-points) to 21 s (bands at 91 k-points) on 16 vCPUs (AMD EPYC), summing to 56 s.", "r²SCAN+SOC single point with band energies, 2 runs (10 atoms, 4×4×4 k-mesh): 17 s (bands at 3 k-points) and 19 s (bands at 6 k-points) on 4 vCPUs (AMD EPYC).", "Gaussian-process model of a hybrid's correction to the bands, 3 runs: 1 to 2 s each on 4 vCPUs (Intel Xeon), summing to 4 s.", "HSE06+SOC single point with band energies, 2 runs (10 atoms, 3×3×3 k-mesh, light settings): 48 s (bands at 20 k-points) and 57 s (bands at 28 k-points) on 16 vCPUs (AMD EPYC).", "BoltzTraP2, band interpolation and Boltzmann transport (10 atoms, 11 bands, 226 irreducible k-points): 12 s on 4 vCPUs (Intel Xeon).", "BoltzTraP2, band interpolation and search for valleys (10 atoms, 11 bands, 226 irreducible k-points): 4 s on 4 vCPUs (Intel Xeon).", "Together these used 47 vCPU-minutes."]}}